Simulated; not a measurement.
{"series": "Gases splitting across Si–O in amorphous ZrSiO₄", "what_changes": "the gas", "about": "These values are gathered from the members' own records, and the series may have further members that aren't given here. A pair of members is compared in the methods that have both. The methods disagree on it if two put it in opposite orders, each by more than any stated margin, and it's otherwise too close to tell if one is within that margin. Signs are counted likewise. A percentage is null where the mean size is within the margin. Agreement between methods doesn't show that they're right.", "quantities": [{"quantity": "the lowest top over the free gas, in eV", "methods_and_checks": ["Plane-wave PAW DFT in VASP 6.6.1, at Γ, in periodic amorphous cells with no surface, which a learned potential quenched or annealed and DFT relaxed. The learned potential PET-MAD searched the bonds, and r²SCAN+rVV10 repeated a few. The other methods are single points at its structures. A molecule H–Y splits across a bond M–X, to give M–Y and X–H. It reacts, with no second one to help it, and energies have no zero-point term. A top is a path's highest saddle, and its barrier counts from the lowest minimum found before it, inside the film. A lowest value is among the few bonds that DFT repeated, and a typical one is a mean over about three near the potential's median. Energies over the free gas include the strain of making room in a cell of fixed volume, which a surface would spare, and which can outweigh the bonds' own energies in a dense film or for a large molecule. At a metal, Y usually ends among several cations, of which M is only one and needn't be the nearest, so a film's different bonds can give much the same products. In a silicate X may have no second Si, so that the reaction there cuts no bridge between two Si. These reactions missed our thin check against measurements: the lowest energies of reaction were about 1.1 eV (530%) too low, the measured ones lay between our lowest and typical ones, and one of three orders was wrong. In small molecules all four functionals put such tops about 0.2 eV (15%) under CCSD(T)'s, so their agreement doesn't bound the error. A typical value is also unsure by about 0.2 eV (11 to 27%), from the choice of bonds. In films with a metal, a harder search moved values by up to 0.4 eV (about half their size), and a large molecule's typical ones by far more."], "members": [{"member": "H₂", "note": "M and X stay bonded.", "r²SCAN+rVV10": 1.34, "r²SCAN": 1.46, "rev-vdW-DF2": 1.36, "PBE0-D3(BJ)": 1.28}, {"member": "NH₃", "note": "The path's own end is only 0.06 eV under its top, so the way on to the products' lowest form may pass higher.", "r²SCAN+rVV10": 0.04, "r²SCAN": 0.35, "rev-vdW-DF2": 0.2, "PBE0-D3(BJ)": 0.01}, {"member": "H₂O", "r²SCAN+rVV10": -0.07, "r²SCAN": 0.18, "rev-vdW-DF2": 0.08, "PBE0-D3(BJ)": 0.03}], "agreement": {"margin": 0.1, "all methods": {"on_each_member's_sign": {"agree": 1, "disagree": 0, "too_close_to_tell": 2}, "on_each_pair's_order": {"agree": 2, "disagree": 0, "too_close_to_tell": 1}}, "r²SCAN against r²SCAN+rVV10": {"on_each_member's_sign": {"agree": 1, "disagree": 0, "too_close_to_tell": 2}, "on_each_pair's_order": {"agree": 3, "disagree": 0}, "mean_difference": 0.227, "mean_absolute_difference_as_percent_of_the_mean_size": 46.9, "mean_absolute_difference_in_changes_between_members_as_percent_of_their_mean_size": 13.5}, "rev-vdW-DF2 against r²SCAN+rVV10": {"on_each_member's_sign": {"agree": 1, "disagree": 0, "too_close_to_tell": 2}, "on_each_pair's_order": {"agree": 3, "disagree": 0}, "mean_difference": 0.11, "mean_absolute_difference_as_percent_of_the_mean_size": 22.8, "mean_absolute_difference_in_changes_between_members_as_percent_of_their_mean_size": 9.9}, "PBE0-D3(BJ) against r²SCAN+rVV10": {"on_each_member's_sign": {"agree": 1, "disagree": 0, "too_close_to_tell": 2}, "on_each_pair's_order": {"agree": 2, "disagree": 0, "too_close_to_tell": 1}, "mean_difference": 0.00333, "mean_absolute_difference_as_percent_of_the_mean_size": 13.1, "mean_absolute_difference_in_changes_between_members_as_percent_of_their_mean_size": 11.3}}}, {"quantity": "the barrier at the bond with the lowest top, in eV", "methods_and_checks": ["Plane-wave PAW DFT in VASP 6.6.1, at Γ, in periodic amorphous cells with no surface, which a learned potential quenched or annealed and DFT relaxed. The learned potential PET-MAD searched the bonds, and r²SCAN+rVV10 repeated a few. The other methods are single points at its structures. A molecule H–Y splits across a bond M–X, to give M–Y and X–H. It reacts, with no second one to help it, and energies have no zero-point term. A top is a path's highest saddle, and its barrier counts from the lowest minimum found before it, inside the film. A lowest value is among the few bonds that DFT repeated, and a typical one is a mean over about three near the potential's median. Energies over the free gas include the strain of making room in a cell of fixed volume, which a surface would spare, and which can outweigh the bonds' own energies in a dense film or for a large molecule. At a metal, Y usually ends among several cations, of which M is only one and needn't be the nearest, so a film's different bonds can give much the same products. In a silicate X may have no second Si, so that the reaction there cuts no bridge between two Si. These reactions missed our thin check against measurements: the lowest energies of reaction were about 1.1 eV (530%) too low, the measured ones lay between our lowest and typical ones, and one of three orders was wrong. In small molecules all four functionals put such tops about 0.2 eV (15%) under CCSD(T)'s, so their agreement doesn't bound the error. A typical value is also unsure by about 0.2 eV (11 to 27%), from the choice of bonds. In films with a metal, a harder search moved values by up to 0.4 eV (about half their size), and a large molecule's typical ones by far more."], "members": [{"member": "H₂", "note": "M and X stay bonded.", "r²SCAN+rVV10": 1.36, "r²SCAN": 1.37, "rev-vdW-DF2": 1.35, "PBE0-D3(BJ)": 1.35}, {"member": "NH₃", "note": "The path's own end is only 0.06 eV under its top, so the way on to the products' lowest form may pass higher.", "r²SCAN+rVV10": 1.17, "r²SCAN": 1.15, "rev-vdW-DF2": 1.28, "PBE0-D3(BJ)": 1.09}, {"member": "H₂O", "r²SCAN+rVV10": 0.72, "r²SCAN": 0.71, "rev-vdW-DF2": 0.8, "PBE0-D3(BJ)": 0.68}], "agreement": {"margin": 0.1, "all methods": {"on_each_member's_sign": {"agree": 3, "disagree": 0}, "on_each_pair's_order": {"agree": 2, "disagree": 0, "too_close_to_tell": 1}}, "r²SCAN against r²SCAN+rVV10": {"on_each_member's_sign": {"agree": 3, "disagree": 0}, "on_each_pair's_order": {"agree": 3, "disagree": 0}, "mean_difference": -0.00667, "mean_absolute_difference_as_percent_of_the_mean_size": 1.2, "mean_absolute_difference_in_changes_between_members_as_percent_of_their_mean_size": 4.7}, "rev-vdW-DF2 against r²SCAN+rVV10": {"on_each_member's_sign": {"agree": 3, "disagree": 0}, "on_each_pair's_order": {"agree": 2, "disagree": 0, "too_close_to_tell": 1}, "mean_difference": 0.06, "mean_absolute_difference_as_percent_of_the_mean_size": 6.2, "mean_absolute_difference_in_changes_between_members_as_percent_of_their_mean_size": 18.8}, "PBE0-D3(BJ) against r²SCAN+rVV10": {"on_each_member's_sign": {"agree": 3, "disagree": 0}, "on_each_pair's_order": {"agree": 3, "disagree": 0}, "mean_difference": -0.0433, "mean_absolute_difference_as_percent_of_the_mean_size": 4.0, "mean_absolute_difference_in_changes_between_members_as_percent_of_their_mean_size": 10.9}}}, {"quantity": "the lowest energy of reaction, in eV", "methods_and_checks": ["Plane-wave PAW DFT in VASP 6.6.1, at Γ, in periodic amorphous cells with no surface, which a learned potential quenched or annealed and DFT relaxed. The learned potential PET-MAD searched the bonds, and r²SCAN+rVV10 repeated a few. The other methods are single points at its structures. A molecule H–Y splits across a bond M–X, to give M–Y and X–H. It reacts, with no second one to help it, and energies have no zero-point term. A top is a path's highest saddle, and its barrier counts from the lowest minimum found before it, inside the film. A lowest value is among the few bonds that DFT repeated, and a typical one is a mean over about three near the potential's median. Energies over the free gas include the strain of making room in a cell of fixed volume, which a surface would spare, and which can outweigh the bonds' own energies in a dense film or for a large molecule. At a metal, Y usually ends among several cations, of which M is only one and needn't be the nearest, so a film's different bonds can give much the same products. In a silicate X may have no second Si, so that the reaction there cuts no bridge between two Si. These reactions missed our thin check against measurements: the lowest energies of reaction were about 1.1 eV (530%) too low, the measured ones lay between our lowest and typical ones, and one of three orders was wrong. In small molecules all four functionals put such tops about 0.2 eV (15%) under CCSD(T)'s, so their agreement doesn't bound the error. A typical value is also unsure by about 0.2 eV (11 to 27%), from the choice of bonds. In films with a metal, a harder search moved values by up to 0.4 eV (about half their size), and a large molecule's typical ones by far more."], "members": [{"member": "H₂", "r²SCAN+rVV10": 0.48, "r²SCAN": 0.6, "rev-vdW-DF2": 0.52, "PBE0-D3(BJ)": 0.37}, {"member": "NH₃", "r²SCAN+rVV10": -1.07, "r²SCAN": -0.76, "rev-vdW-DF2": -0.95, "PBE0-D3(BJ)": -0.97}, {"member": "H₂O", "note": "M and X stay bonded.", "r²SCAN+rVV10": -0.95, "r²SCAN": -0.69, "rev-vdW-DF2": -0.82, "PBE0-D3(BJ)": -0.82}], "agreement": {"margin": 0.1, "all methods": {"on_each_member's_sign": {"agree": 3, "disagree": 0}, "on_each_pair's_order": {"agree": 2, "disagree": 0, "too_close_to_tell": 1}}, "r²SCAN against r²SCAN+rVV10": {"on_each_member's_sign": {"agree": 3, "disagree": 0}, "on_each_pair's_order": {"agree": 2, "disagree": 0, "too_close_to_tell": 1}, "mean_difference": 0.23, "mean_absolute_difference_as_percent_of_the_mean_size": 27.6, "mean_absolute_difference_in_changes_between_members_as_percent_of_their_mean_size": 12.3}, "rev-vdW-DF2 against r²SCAN+rVV10": {"on_each_member's_sign": {"agree": 3, "disagree": 0}, "on_each_pair's_order": {"agree": 3, "disagree": 0}, "mean_difference": 0.0967, "mean_absolute_difference_as_percent_of_the_mean_size": 11.6, "mean_absolute_difference_in_changes_between_members_as_percent_of_their_mean_size": 5.8}, "PBE0-D3(BJ) against r²SCAN+rVV10": {"on_each_member's_sign": {"agree": 3, "disagree": 0}, "on_each_pair's_order": {"agree": 3, "disagree": 0}, "mean_difference": 0.04, "mean_absolute_difference_as_percent_of_the_mean_size": 13.6, "mean_absolute_difference_in_changes_between_members_as_percent_of_their_mean_size": 15.5}}}, {"quantity": "a typical top over the free gas, in eV", "methods_and_checks": ["Plane-wave PAW DFT in VASP 6.6.1, at Γ, in periodic amorphous cells with no surface, which a learned potential quenched or annealed and DFT relaxed. The learned potential PET-MAD searched the bonds, and r²SCAN+rVV10 repeated a few. The other methods are single points at its structures. A molecule H–Y splits across a bond M–X, to give M–Y and X–H. It reacts, with no second one to help it, and energies have no zero-point term. A top is a path's highest saddle, and its barrier counts from the lowest minimum found before it, inside the film. A lowest value is among the few bonds that DFT repeated, and a typical one is a mean over about three near the potential's median. Energies over the free gas include the strain of making room in a cell of fixed volume, which a surface would spare, and which can outweigh the bonds' own energies in a dense film or for a large molecule. At a metal, Y usually ends among several cations, of which M is only one and needn't be the nearest, so a film's different bonds can give much the same products. In a silicate X may have no second Si, so that the reaction there cuts no bridge between two Si. These reactions missed our thin check against measurements: the lowest energies of reaction were about 1.1 eV (530%) too low, the measured ones lay between our lowest and typical ones, and one of three orders was wrong. In small molecules all four functionals put such tops about 0.2 eV (15%) under CCSD(T)'s, so their agreement doesn't bound the error. A typical value is also unsure by about 0.2 eV (11 to 27%), from the choice of bonds. In films with a metal, a harder search moved values by up to 0.4 eV (about half their size), and a large molecule's typical ones by far more."], "members": [{"member": "H₂", "note": "It's over 3 bonds. M and X stay bonded at 1 of them.", "r²SCAN+rVV10": 2.45, "r²SCAN": 2.58, "rev-vdW-DF2": 2.37, "PBE0-D3(BJ)": 2.43}, {"member": "NH₃", "note": "It's over 3 bonds. A doubt at one of them: The path's stretches weren't all joined by saddles' own descents, so it may have a further hump.", "r²SCAN+rVV10": 2.06, "r²SCAN": 2.39, "rev-vdW-DF2": 2.07, "PBE0-D3(BJ)": 2.07}, {"member": "H₂O", "note": "It's over 3 bonds. M and X stay bonded at 2 of them. A doubt at one of them: The path's stretches weren't all joined by saddles' own descents, so it may have a further hump.", "r²SCAN+rVV10": 1.09, "r²SCAN": 1.35, "rev-vdW-DF2": 1.21, "PBE0-D3(BJ)": 1.22}], "agreement": {"margin": 0.1, "all methods": {"on_each_member's_sign": {"agree": 3, "disagree": 0}, "on_each_pair's_order": {"agree": 3, "disagree": 0}}, "r²SCAN against r²SCAN+rVV10": {"on_each_member's_sign": {"agree": 3, "disagree": 0}, "on_each_pair's_order": {"agree": 3, "disagree": 0}, "mean_difference": 0.24, "mean_absolute_difference_as_percent_of_the_mean_size": 12.9, "mean_absolute_difference_in_changes_between_members_as_percent_of_their_mean_size": 14.7}, "rev-vdW-DF2 against r²SCAN+rVV10": {"on_each_member's_sign": {"agree": 3, "disagree": 0}, "on_each_pair's_order": {"agree": 3, "disagree": 0}, "mean_difference": 0.0167, "mean_absolute_difference_as_percent_of_the_mean_size": 3.7, "mean_absolute_difference_in_changes_between_members_as_percent_of_their_mean_size": 14.7}, "PBE0-D3(BJ) against r²SCAN+rVV10": {"on_each_member's_sign": {"agree": 3, "disagree": 0}, "on_each_pair's_order": {"agree": 3, "disagree": 0}, "mean_difference": 0.04, "mean_absolute_difference_as_percent_of_the_mean_size": 2.9, "mean_absolute_difference_in_changes_between_members_as_percent_of_their_mean_size": 11.0}}}, {"quantity": "a typical barrier, in eV", "methods_and_checks": ["Plane-wave PAW DFT in VASP 6.6.1, at Γ, in periodic amorphous cells with no surface, which a learned potential quenched or annealed and DFT relaxed. The learned potential PET-MAD searched the bonds, and r²SCAN+rVV10 repeated a few. The other methods are single points at its structures. A molecule H–Y splits across a bond M–X, to give M–Y and X–H. It reacts, with no second one to help it, and energies have no zero-point term. A top is a path's highest saddle, and its barrier counts from the lowest minimum found before it, inside the film. A lowest value is among the few bonds that DFT repeated, and a typical one is a mean over about three near the potential's median. Energies over the free gas include the strain of making room in a cell of fixed volume, which a surface would spare, and which can outweigh the bonds' own energies in a dense film or for a large molecule. At a metal, Y usually ends among several cations, of which M is only one and needn't be the nearest, so a film's different bonds can give much the same products. In a silicate X may have no second Si, so that the reaction there cuts no bridge between two Si. These reactions missed our thin check against measurements: the lowest energies of reaction were about 1.1 eV (530%) too low, the measured ones lay between our lowest and typical ones, and one of three orders was wrong. In small molecules all four functionals put such tops about 0.2 eV (15%) under CCSD(T)'s, so their agreement doesn't bound the error. A typical value is also unsure by about 0.2 eV (11 to 27%), from the choice of bonds. In films with a metal, a harder search moved values by up to 0.4 eV (about half their size), and a large molecule's typical ones by far more."], "members": [{"member": "H₂", "note": "It's over 3 bonds. M and X stay bonded at 1 of them.", "r²SCAN+rVV10": 2.35, "r²SCAN": 2.36, "rev-vdW-DF2": 2.18, "PBE0-D3(BJ)": 2.37}, {"member": "NH₃", "note": "It's over 3 bonds. A doubt at one of them: The path's stretches weren't all joined by saddles' own descents, so it may have a further hump.", "r²SCAN+rVV10": 2.76, "r²SCAN": 2.78, "rev-vdW-DF2": 2.61, "PBE0-D3(BJ)": 2.76}, {"member": "H₂O", "note": "It's over 3 bonds. M and X stay bonded at 2 of them. A doubt at one of them: The path's stretches weren't all joined by saddles' own descents, so it may have a further hump.", "r²SCAN+rVV10": 2.21, "r²SCAN": 2.23, "rev-vdW-DF2": 2.11, "PBE0-D3(BJ)": 2.27}], "agreement": {"margin": 0.1, "all methods": {"on_each_member's_sign": {"agree": 3, "disagree": 0}, "on_each_pair's_order": {"agree": 2, "disagree": 0, "too_close_to_tell": 1}}, "r²SCAN against r²SCAN+rVV10": {"on_each_member's_sign": {"agree": 3, "disagree": 0}, "on_each_pair's_order": {"agree": 3, "disagree": 0}, "mean_difference": 0.0167, "mean_absolute_difference_as_percent_of_the_mean_size": 0.7, "mean_absolute_difference_in_changes_between_members_as_percent_of_their_mean_size": 1.8}, "rev-vdW-DF2 against r²SCAN+rVV10": {"on_each_member's_sign": {"agree": 3, "disagree": 0}, "on_each_pair's_order": {"agree": 2, "disagree": 0, "too_close_to_tell": 1}, "mean_difference": -0.14, "mean_absolute_difference_as_percent_of_the_mean_size": 5.7, "mean_absolute_difference_in_changes_between_members_as_percent_of_their_mean_size": 12.7}, "PBE0-D3(BJ) against r²SCAN+rVV10": {"on_each_member's_sign": {"agree": 3, "disagree": 0}, "on_each_pair's_order": {"agree": 2, "disagree": 0, "too_close_to_tell": 1}, "mean_difference": 0.0267, "mean_absolute_difference_as_percent_of_the_mean_size": 1.1, "mean_absolute_difference_in_changes_between_members_as_percent_of_their_mean_size": 10.9}}}, {"quantity": "a typical energy of reaction, in eV", "methods_and_checks": ["Plane-wave PAW DFT in VASP 6.6.1, at Γ, in periodic amorphous cells with no surface, which a learned potential quenched or annealed and DFT relaxed. The learned potential PET-MAD searched the bonds, and r²SCAN+rVV10 repeated a few. The other methods are single points at its structures. A molecule H–Y splits across a bond M–X, to give M–Y and X–H. It reacts, with no second one to help it, and energies have no zero-point term. A top is a path's highest saddle, and its barrier counts from the lowest minimum found before it, inside the film. A lowest value is among the few bonds that DFT repeated, and a typical one is a mean over about three near the potential's median. Energies over the free gas include the strain of making room in a cell of fixed volume, which a surface would spare, and which can outweigh the bonds' own energies in a dense film or for a large molecule. At a metal, Y usually ends among several cations, of which M is only one and needn't be the nearest, so a film's different bonds can give much the same products. In a silicate X may have no second Si, so that the reaction there cuts no bridge between two Si. These reactions missed our thin check against measurements: the lowest energies of reaction were about 1.1 eV (530%) too low, the measured ones lay between our lowest and typical ones, and one of three orders was wrong. In small molecules all four functionals put such tops about 0.2 eV (15%) under CCSD(T)'s, so their agreement doesn't bound the error. A typical value is also unsure by about 0.2 eV (11 to 27%), from the choice of bonds. In films with a metal, a harder search moved values by up to 0.4 eV (about half their size), and a large molecule's typical ones by far more."], "members": [{"member": "H₂", "note": "It's over 3 bonds. M and X stay bonded at 1 of them.", "r²SCAN+rVV10": 1.84, "r²SCAN": 1.96, "rev-vdW-DF2": 1.83, "PBE0-D3(BJ)": 1.73}, {"member": "NH₃", "note": "It's over 3 bonds.", "r²SCAN+rVV10": 0.97, "r²SCAN": 1.3, "rev-vdW-DF2": 1.05, "PBE0-D3(BJ)": 0.94}, {"member": "H₂O", "note": "It's over 3 bonds. M and X stay bonded at 2 of them.", "r²SCAN+rVV10": 0.15, "r²SCAN": 0.43, "rev-vdW-DF2": 0.27, "PBE0-D3(BJ)": 0.3}], "agreement": {"margin": 0.1, "all methods": {"on_each_member's_sign": {"agree": 3, "disagree": 0}, "on_each_pair's_order": {"agree": 3, "disagree": 0}}, "r²SCAN against r²SCAN+rVV10": {"on_each_member's_sign": {"agree": 3, "disagree": 0}, "on_each_pair's_order": {"agree": 3, "disagree": 0}, "mean_difference": 0.243, "mean_absolute_difference_as_percent_of_the_mean_size": 24.7, "mean_absolute_difference_in_changes_between_members_as_percent_of_their_mean_size": 12.4}, "rev-vdW-DF2 against r²SCAN+rVV10": {"on_each_member's_sign": {"agree": 3, "disagree": 0}, "on_each_pair's_order": {"agree": 3, "disagree": 0}, "mean_difference": 0.0633, "mean_absolute_difference_as_percent_of_the_mean_size": 7.1, "mean_absolute_difference_in_changes_between_members_as_percent_of_their_mean_size": 7.7}, "PBE0-D3(BJ) against r²SCAN+rVV10": {"on_each_member's_sign": {"agree": 3, "disagree": 0}, "on_each_pair's_order": {"agree": 3, "disagree": 0}, "mean_difference": 0.00333, "mean_absolute_difference_as_percent_of_the_mean_size": 9.8, "mean_absolute_difference_in_changes_between_members_as_percent_of_their_mean_size": 15.4}}}]}